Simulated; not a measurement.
{"property": "core-level binding energies and their shifts (XPS)", "surface": "bare Ir(111)", "species": "HCHO (formaldehyde), adsorbed whole. Its C is bonded to 1 Ir of the surface; its O is bonded to 2 Ir of the surface.", "series": ["Core levels after adsorption of HCHO on the close-packed faces of bare metals, changing the metal"], "slab": "The slab was cut from the bulk crystal, with 4 atomic layers. The lowest 2 are held at the bulk's places. Here its cell has 64 Ir, C, O and 2 H in all, on 1.02 nm², which makes 0.98 of the added species per nm².", "definition": "A binding energy is the energy that takes one electron out of that atom's core shell, with the other electrons relaxed and the nuclei held, as in the main line of an X-ray photoelectron spectrum (XPS). It counts from the Fermi level. For a shift from a gas, the clean face's work function is added. A shift is this line less the other, so that a positive one is a higher binding energy. Its initial-state part is the change in the depth of the shell's Kohn–Sham level without a hole, and its final-state part is the rest, which is negative where the hole is better screened. Satellites, multiplets and vibrations are left out.", "method": "Plane-wave PAW DFT in VASP 6.6.1, in r²SCAN, RPBE and PBEsol, all on that one structure, with a cutoff of 450 eV, real-space projectors, Gaussian smearing of 0.15 eV, a shifted 3×3 mesh, and the Coulomb kernel cut off across the vacuum. The PAW files are Ir, C, O and H. Each energy is the difference of two self-consistent total energies, with and without the hole (ΔSCF). The hole is spherical and has no spin, and the rest of the core is frozen. The runs have no spin. The electron goes to the Fermi level. Our own classical correction, for a charge and its mirror image with the calculated dipole, takes out the repulsion of the hole's periodic images. Charges are Bader's, from critic2, and count the hole's own. They're only a rough guide to a shift, since a hole makes its atom's basin swell, and the border between two atoms of one element moves easily. So a species' gain of Bader electrons overstates what the hole draws from the slab, most of all where its atom is bonded to the surface. A bond here is a distance within about 0.4 Å of the sum of two covalent radii.", "scale": "The calculation gives only differences, so each functional is made to match one measured line of each element, which no shift depends on: O 1s at 539.9 eV in H2O gas (as given by Ozaki et al., 2016); C 1s at 290.84 eV in CH4 gas (as given by Wang and Chong, 2025); Ir 4f7/2 at 60.8 eV from the Fermi level in iridium (as given by the X-Ray Data Booklet).", "known_errors": "Our lab check was on faces of metals, clean and with atoms or small molecules. r²SCAN missed 19 measured shifts of the substrate's own top atoms by 0.07 eV on average, or 20% of their mean size (RPBE by 0.06 eV and PBEsol by 0.06 eV), and by 0.1 at most, and had the right sign in 15 of the 15 of 0.2 eV or more. It missed 34 binding energies by 0.20 eV on average, or 0.05% (RPBE by 0.26 eV and PBEsol by 0.27 eV), and by 0.7 at most. In a change of those from one species or surface to another it missed by 0.29 eV, or 23% of the changes' mean size. That met our own marks. On the molecules by which we chose the PAW files, r²SCAN's shifts differed on average from those of all-electron PySCF, whose whole core relaxes, by 0.03 eV for O (2%; 8 molecules; 0.05 eV in the final-state part alone) and 0.05 eV for C (1%; 10 molecules; 0.03 eV in the final-state part alone). No all-electron calculation has tested the frozen core of Ir. In tests on Al, Cu or Ru, a line moved by 0.02 eV on average and 0.07 at most with the holes twice as far apart, at the same coverage (6 holes, in PBEsol); by 0.01 eV on average and 0.02 at most with a finer k-mesh (6 holes, in PBEsol); by 0.04 eV on average and 0.14 at most with a cutoff of 600 eV and exact projectors (6 holes, in r²SCAN). At the top of a tall species the holes' distance moved one by 0.11 eV. No thicker slab of a metal was tested. No shift of a surface species from a free molecule was checked against measurements, and such a one also has the error of the face's vacuum level. The lines are for this coverage, and include the field of the species in the other cells. In three PBEsol tests outside metals, a quarter of the coverage moved a line by 0.14 to 0.37 eV, or 14 to 27% of the species' change to the vacuum level. A line also depends on its structure: bonds 0.02 Å shorter moved one molecule's Hf 4f by 0.22 eV.", "substrate": {"about": "Its own lines are of a hole in a supercell of 64 atoms of the bulk crystal, at the slab's calculated lattice. The scales' crystals have lattices of their own, so even a pure metal's line can differ a little from the one that sets its scale.", "binding_energy_eV": {"Ir 4f7/2": {"r²SCAN": 60.81, "RPBE": 60.81, "PBEsol": 60.81}}, "clean_face's_work_function_eV": {"r²SCAN": 5.56, "RPBE": 5.35, "PBEsol": 5.64}, "work_function_with_the_species_in_r²SCAN_eV": 5.32}, "lines": [{"line": "O 1s", "atom": "O1", "which_is": "O in HCHO, bonded to C, and to 2 Ir of the surface", "atoms_like_it_with_itself": 1, "bond_lengths_ang": {"C": [1.42], "surface Ir": [2.15, 2.16]}, "height_over_the_clean_face's_outermost_heavy_atom_ang": 1.7, "binding_energy_eV": {"r²SCAN": 530.5, "RPBE": 530.63, "PBEsol": 530.81}, "shifts": [{"from": "free HCHO's O bonded to C", "eV": {"r²SCAN": -3.38, "RPBE": -3.47, "PBEsol": -3.15}, "initial-state_part_in_r²SCAN_eV": 1.87, "final-state_part_in_r²SCAN_eV": -5.25}], "in_r²SCAN": {"bader_charge_without_and_with_the_hole_e": [-0.94, -0.68], "species'_gain_of_bader_electrons_with_the_hole": 0.77, "correction_for_the_hole's_images_already_included_eV": 0.0}}, {"line": "C 1s", "atom": "C2", "which_is": "C in HCHO, bonded to 2 H and O, and to Ir of the surface", "atoms_like_it_with_itself": 1, "bond_lengths_ang": {"H": [1.09, 1.09], "O": [1.42], "surface Ir": [2.08]}, "height_over_the_clean_face's_outermost_heavy_atom_ang": 2.0, "binding_energy_eV": {"r²SCAN": 284.31, "RPBE": 284.4, "PBEsol": 284.45}, "shifts": [{"from": "free HCHO's C bonded to 2 H and O", "eV": {"r²SCAN": -4.76, "RPBE": -4.72, "PBEsol": -4.49}, "initial-state_part_in_r²SCAN_eV": -0.28, "final-state_part_in_r²SCAN_eV": -4.48}], "in_r²SCAN": {"bader_charge_without_and_with_the_hole_e": [0.32, -0.54], "species'_gain_of_bader_electrons_with_the_hole": 0.81, "correction_for_the_hole's_images_already_included_eV": -0.02}}, {"line": "Ir 4f7/2", "atom": "Ir3", "which_is": "surface Ir bonded to 9 Ir, and to O of the species", "atoms_like_it_with_itself": 2, "bond_lengths_ang": {"Ir": "2.67 to 2.78", "species O": [2.16]}, "height_over_the_clean_face's_outermost_heavy_atom_ang": 0.1, "binding_energy_eV": {"r²SCAN": 60.58, "RPBE": 60.57, "PBEsol": 60.59}, "shifts": [{"from": "the substrate's own line", "eV": {"r²SCAN": -0.23, "RPBE": -0.23, "PBEsol": -0.22}, "initial-state_part_in_r²SCAN_eV": -0.26, "final-state_part_in_r²SCAN_eV": 0.03}], "in_r²SCAN": {"bader_charge_without_and_with_the_hole_e": [0.14, -0.02], "correction_for_the_hole's_images_already_included_eV": 0.0}}, {"line": "Ir 4f7/2", "atom": "Ir4", "which_is": "surface Ir bonded to 9 Ir, and to C of the species", "atoms_like_it_with_itself": 1, "bond_lengths_ang": {"Ir": "2.68 to 2.78", "species C": [2.08]}, "height_over_the_clean_face's_outermost_heavy_atom_ang": 0.1, "binding_energy_eV": {"r²SCAN": 60.47, "RPBE": 60.47, "PBEsol": 60.47}, "shifts": [{"from": "the substrate's own line", "eV": {"r²SCAN": -0.34, "RPBE": -0.33, "PBEsol": -0.34}, "initial-state_part_in_r²SCAN_eV": -0.49, "final-state_part_in_r²SCAN_eV": 0.15}], "in_r²SCAN": {"bader_charge_without_and_with_the_hole_e": [0.05, -0.13], "correction_for_the_hole's_images_already_included_eV": 0.0}}], "agreement_of_the_functionals": {"shifts_whose_sign_they_agree_on": 4, "shifts_whose_sign_they_disagree_on": 0, "their_mean_span": "0.15 eV, or 7% of the shifts' mean size"}, "clean_face's_top_atoms'_binding_energies_in_r²SCAN_eV": ["Ir bonded to 9 Ir, 0.0 Å deep: 60.34", "Ir bonded to 12 Ir, 2.2 Å deep: 60.96"], "structure": {"about": "In Å, with z along the outward normal. The atoms with lines are numbered, and the rest of the species and the slab's nearest atoms follow.", "cell_ang": [[10.844, 0.0, 0.0], [-5.422, 9.391, 0.0], [0.0, 0.0, 20.0]], "atoms": ["O1 0.00 0.00 0.00", "C2 1.20 0.70 0.28", "Ir3 -0.88 1.05 -1.66", "Ir4 1.89 1.09 -1.64", "H 1.88 0.05 0.83", "H 0.97 1.62 0.82", "Ir 0.46 -1.28 -1.66", "Ir -2.18 1.84 -3.86", "Ir 4.57 1.08 -1.73", "Ir 3.21 3.42 -1.73", "Ir -3.59 1.08 -1.72", "Ir -0.85 -0.49 -3.90", "Ir -2.21 3.42 -1.72", "Ir -2.26 -1.30 -1.74", "Ir 1.86 -0.48 -3.88", "Ir 0.51 1.85 -3.88", "Ir 3.22 1.86 -3.90", "Ir 3.24 -1.29 -1.72", "Ir 0.50 3.45 -1.72"]}, "run_times": ["the ground state of a slab in VASP, in PBEsol and then RPBE and then r²SCAN (68 atoms): 1,692 s on 16 vCPUs (Intel Xeon).", "a core hole of a slab in VASP, in PBEsol and then RPBE and then r²SCAN, 4 runs (68 atoms): 1,835 to 2,924 s each on 16 vCPUs (AMD EPYC)."]}